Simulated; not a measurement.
{"formula": "SiC", "crystal": "4H-SiC", "space_group": "P6_3mc", "property": "how much a point defect lowers the lattice thermal conductivity", "of": {"defect": "In on C's site", "site": "2b (0.3333, 0.6667, 0.4381)", "charge": 2, "unpaired_electrons": 3, "guest's_distance_from_that_site_in_r²SCAN_Å": 0.04, "masses_amu": {"In": 114.8, "C": 12.0}, "1e20_per_cm3_as_percent_of_the_atoms": 0.1}, "series": ["Defects on C's site in 4H-SiC, at a charge of +2, as scatterers of heat", "In on C's site in 4H-SiC, at each charge, as a scatterer of heat", "In on C's site in different crystals, at a charge of +2, as a scatterer of heat"], "method": {"programs": "VASP 6.6.1 for the forces, phono3py 4.13 for three-phonon scattering and the Boltzmann equation, FourPhonon 1.3 for four-phonon scattering, and our own scripts for the sum over the three lowest branches, isotope scattering (by Tamura's formula), relaxations, force constants and T-matrix", "steps": ["The defect's spin and starting structure were taken from a separate search of ours in VASP, among several structures. By that search's energies in r²SCAN, set against HSE06's band edges, this is its stable charge for Fermi levels from 0.57 to 1.16 eV above the valence-band top, in a gap of 3.14 eV.", "It was relaxed in r²SCAN in supercells of 72 and 256 sites, and from r²SCAN's structure in HSE06 and in PBEsol in 72, each at that method's own lattice constants, in a uniform background charge, with its spin held. Since one k-point can distort a defect in the small supercell, r²SCAN relaxed it there with 3 symmetric ones, and the force that one alone then leaves was taken out of the other two methods' relaxations. Its distances and stretching constants are given for the large supercell in r²SCAN, and for the small one in the other two. ", "In each of those, force constants were calculated for the guest and its first neighbours, and for any far-moved or spin-bearing atoms and their neighbours, by moves of ±0.02 Å, with symmetry used for equivalent atoms. HSE06 and PBEsol take the change from the small supercell to the large one from r²SCAN. Further out, to about 8 Å, the change in the force constants comes from the defect's strain and the pure crystal's third-order constants.", "Each phonon's rate of scattering is the T-matrix's, which holds to all orders for one defect in an endless crystal (after Mingo and others, 2010). It's averaged over the defect's orientations, multiplied by the concentration, and added to the phonon's other rates. A rate that is given for a frequency is a weighted mean over the phonons within about 12% of it, each scaled to it as the fourth power (or within about 20% and as the square, for the pure crystal's). So near a sharp resonance it can be far from the rate at that very frequency. Mass and bonds interfere, so their separate parts don't add up to the whole. A resonance here is a frequency at which one scattering channel's phase shift rises through an odd multiple of π/2, where that channel scatters as strongly as it can. It may be sharp or very broad, and is counted only if the shift goes on by at least 0.1π before it falls back. The shifts are found with the crystal's spectrum smoothed over about 0.2% of its highest frequency, so a resonance that needs a sharper feature of that spectrum, such as a flat band's edge, isn't counted. In 200 tests on coarser grids of frequencies and wavevectors, 96% gave the same result within 3%. In the others the lowest resonance moved by up to 60%, or was found on only one grid.", "The pure crystal was relaxed in each method, at 0 K and with no thermal expansion. HSE06's was relaxed in r²SCAN with the hybrid's change in the forces and stress added, as found in a supercell of 72 atoms.", "Its harmonic force constants come from moving each atom by ±0.02 Å, in r²SCAN in a supercell of 256 atoms. HSE06's and PBEsol's are those, plus the method's own difference from r²SCAN in 72 atoms. Each supercell has one k-point, away from Γ, and a cutoff of 420 eV. The dipoles' long-range part has VASP's Born charges in PBEsol, and the electronic permittivity in r²SCAN from our DFT code. It's multiplied by 1.02 in HSE06 and 0.92 in PBEsol, as fitted to their distant force constants.", "Its third- and fourth-order constants were fitted to the forces in small, randomly shaken supercells, in r²SCAN and in PBEsol. HSE06 has no fit of its own. It takes r²SCAN's, with the third order multiplied by 1.03, the ratio of the two methods' cubic forces in one shaken supercell.", "The conductivity is the lattice's alone, with three-phonon, four-phonon and natural isotope scattering, and is a mean over directions unless one is named. Relaxation times were summed over a mesh of 3,703 wavevectors, except in the three lowest branches, which our own script summed over 6,000 distinct ones that crowd towards Γ. There the three- and four-phonon rates are interpolated, with the three-phonon ones near Γ calculated on meshes two and four times as fine. For longer waves than were calculated, both are taken to fall as the square of the frequency. What the full solution of the Boltzmann equation adds to the relaxation times' result was taken from a mesh of 1,125 wavevectors, and the tunnelling between branches was added."], "known_error": "This method missed our pass mark against measurements at 300 K. For 11 impurities that give few free carriers, r²SCAN's added thermal resistivity is typically off by a factor of 1.6, either way, where the mark was 1.5. The worst three are off by 2.5 to 3, and the conductivity itself typically by 22%. Of 21 pairs of their samples that differ clearly, 15 are in the right order. A twelfth impurity gave no result. It's much worse for dopants that give free carriers. For five in Si, 3C-SiC and GaN, the measured added resistivity is typically four times r²SCAN's, and can be far more, probably because the carriers' own scattering is left out. So these values aren't those of a crystal with that many free carriers. The change in the force constants is cut off beyond the nearest atoms, in every method alike. Against r²SCAN's own forces for a frozen sound wave, on ten dopants, that put the bonds' part of the scattering off by about 10% in the middle of the acoustic band, and by a typical factor of 1.5 (2.7 at worst) at the lowest frequencies tested, either way. Against published calculations of 12 defects, r²SCAN's added resistivity is within 40% for nine. For three shallow dopants it's about two to four times smaller than theirs, which we haven't explained."}, "results": {"r²SCAN": {"mean_conductivity_at_300_K_without_free_carriers_W_per_m_K": {"pure": 412, "1e17 per cm³": 409, "1e18 per cm³": 390, "1e19 per cm³": 306, "1e20 per cm³": 134, "1e21 per cm³": 36.6}, "defects_per_cm3_that_lower_it_by": {"a tenth": 2.4e+18, "half": 3.8e+19}, "with_1e20_defects_per_cm3": {"fall_at_300_K_percent": 67, "added_thermal_resistivity_at_300_K_m_K_per_kW": 5.0, "conductivity_at_300_K_with_part_of_the_scattering_W_per_m_K": {"the change of mass alone": 148, "the change of the bonds alone": 201}, "other_conductivities_W_per_m_K": {"across c, at 300 K": {"pure": 438, "with_defects": 138}, "along c, at 300 K": {"pure": 360, "with_defects": 125}, "at 200 K": {"pure": 898, "with_defects": 187}, "at 400 K": {"pure": 260, "with_defects": 108}, "at 600 K": {"pure": 150, "with_defects": 80.4}, "with boundaries that limit free paths to 20 nm, at 300 K": {"pure": 32.1, "with_defects": 23.7}, "with boundaries that limit free paths to 100 nm, at 300 K": {"pure": 93.8, "with_defects": 49.4}, "with boundaries that limit free paths to 1000 nm, at 300 K": {"pure": 233, "with_defects": 80.6}}, "below_which_half_of_the_heat_is_carried_by_relaxation_times_at_300_K": {"frequency_THz": {"pure": 5.1}, "free_path_nm": {"pure": 700}}, "mean_scattering_rates_of_phonons_at_300_K_per_ns": {"2 THz": {"by_the_defects": 3.8, "by_their_mass_alone": 1.2, "by_their_bonds_alone": 0.33, "in_the_pure_crystal": 1.9}, "3 THz": {"by_the_defects": 860, "by_their_mass_alone": 9.6, "by_their_bonds_alone": 1.8, "in_the_pure_crystal": 6.6}, "4 THz": {"by_the_defects": 51, "by_their_mass_alone": 67, "by_their_bonds_alone": 7.0, "in_the_pure_crystal": 6.6}, "6 THz": {"by_the_defects": 44, "by_their_mass_alone": 330, "by_their_bonds_alone": 280, "in_the_pure_crystal": 22}, "8 THz": {"by_the_defects": 140, "by_their_mass_alone": 81, "by_their_bonds_alone": 150, "in_the_pure_crystal": 30}, "12 THz": {"by_the_defects": 140, "by_their_mass_alone": 75, "by_their_bonds_alone": 120, "in_the_pure_crystal": 100}}}, "lowest_resonance": {"frequency_THz": 3.0}, "the_guest's_neighbours": [{"to": "4 Si", "distance_Å": 2.35, "stretching_constant_eV_per_Å2": 12.5}], "C's_neighbours_in_the_pure_crystal": [{"to": "3 Si", "distance_Å": 1.88, "stretching_constant_eV_per_Å2": 10.3}, {"to": "1 Si", "distance_Å": 1.89, "stretching_constant_eV_per_Å2": 9.6}], "principal_stiffnesses_against_moving_that_atom_alone_eV_per_Å2": {"In": [17.5, 17.6, 17.6], "C in the pure crystal": [25.0, 25.5, 25.5]}}, "HSE06": {"mean_conductivity_at_300_K_without_free_carriers_W_per_m_K": {"pure": 454, "1e17 per cm³": 450, "1e18 per cm³": 429, "1e19 per cm³": 332, "1e20 per cm³": 139, "1e21 per cm³": 37.4}, "defects_per_cm3_that_lower_it_by": {"a tenth": 2.3e+18, "half": 3.5e+19}, "with_1e20_defects_per_cm3": {"fall_at_300_K_percent": 69, "added_thermal_resistivity_at_300_K_m_K_per_kW": 5.0, "conductivity_at_300_K_with_part_of_the_scattering_W_per_m_K": {"the change of mass alone": 155, "the change of the bonds alone": 206}, "other_conductivities_W_per_m_K": {"across c, at 300 K": {"pure": 482, "with_defects": 143}, "along c, at 300 K": {"pure": 396, "with_defects": 130}, "at 200 K": {"pure": 973, "with_defects": 190}, "at 400 K": {"pure": 287, "with_defects": 114}, "at 600 K": {"pure": 165, "with_defects": 85.4}, "with boundaries that limit free paths to 20 nm, at 300 K": {"pure": 33.0, "with_defects": 24.2}, "with boundaries that limit free paths to 100 nm, at 300 K": {"pure": 98.2, "with_defects": 50.6}, "with boundaries that limit free paths to 1000 nm, at 300 K": {"pure": 251, "with_defects": 83.2}}, "below_which_half_of_the_heat_is_carried_by_relaxation_times_at_300_K": {"frequency_THz": {"pure": 5.1}, "free_path_nm": {"pure": 820}}, "mean_scattering_rates_of_phonons_at_300_K_per_ns": {"2 THz": {"by_the_defects": 4.4, "by_their_mass_alone": 1.2, "by_their_bonds_alone": 0.35, "in_the_pure_crystal": 1.8}, "3 THz": {"by_the_defects": 930, "by_their_mass_alone": 9.6, "by_their_bonds_alone": 1.9, "in_the_pure_crystal": 6.0}, "4 THz": {"by_the_defects": 41, "by_their_mass_alone": 66, "by_their_bonds_alone": 8.3, "in_the_pure_crystal": 5.9}, "6 THz": {"by_the_defects": 46, "by_their_mass_alone": 320, "by_their_bonds_alone": 250, "in_the_pure_crystal": 20}, "8 THz": {"by_the_defects": 150, "by_their_mass_alone": 81, "by_their_bonds_alone": 160, "in_the_pure_crystal": 30}, "12 THz": {"by_the_defects": 140, "by_their_mass_alone": 74, "by_their_bonds_alone": 120, "in_the_pure_crystal": 91}}}, "lowest_resonance": {"frequency_THz": 2.9}, "the_guest's_neighbours": [{"to": "3 Si", "distance_Å": 2.34, "stretching_constant_eV_per_Å2": 13.3}, {"to": "1 Si", "distance_Å": 2.34, "stretching_constant_eV_per_Å2": 12.8}], "C's_neighbours_in_the_pure_crystal": [{"to": "3 Si", "distance_Å": 1.88, "stretching_constant_eV_per_Å2": 10.8}, {"to": "1 Si", "distance_Å": 1.89, "stretching_constant_eV_per_Å2": 10.1}], "principal_stiffnesses_against_moving_that_atom_alone_eV_per_Å2": {"In": [17.2, 17.2, 17.4], "C in the pure crystal": [25.8, 26.3, 26.3]}}, "PBEsol": {"mean_conductivity_at_300_K_without_free_carriers_W_per_m_K": {"pure": 415, "1e17 per cm³": 412, "1e18 per cm³": 394, "1e19 per cm³": 309, "1e20 per cm³": 131, "1e21 per cm³": 35.5}, "defects_per_cm3_that_lower_it_by": {"a tenth": 2.5e+18, "half": 3.7e+19}, "with_1e20_defects_per_cm3": {"fall_at_300_K_percent": 68, "added_thermal_resistivity_at_300_K_m_K_per_kW": 5.2, "conductivity_at_300_K_with_part_of_the_scattering_W_per_m_K": {"the change of mass alone": 143, "the change of the bonds alone": 187}, "other_conductivities_W_per_m_K": {"across c, at 300 K": {"pure": 440, "with_defects": 136}, "along c, at 300 K": {"pure": 363, "with_defects": 123}, "at 200 K": {"pure": 888, "with_defects": 179}, "at 400 K": {"pure": 262, "with_defects": 107}, "at 600 K": {"pure": 151, "with_defects": 80.3}, "with boundaries that limit free paths to 20 nm, at 300 K": {"pure": 31.6, "with_defects": 23.3}, "with boundaries that limit free paths to 100 nm, at 300 K": {"pure": 92.0, "with_defects": 48.6}, "with boundaries that limit free paths to 1000 nm, at 300 K": {"pure": 230, "with_defects": 80.5}}, "below_which_half_of_the_heat_is_carried_by_relaxation_times_at_300_K": {"frequency_THz": {"pure": 4.9}, "free_path_nm": {"pure": 850}}, "mean_scattering_rates_of_phonons_at_300_K_per_ns": {"2 THz": {"by_the_defects": 7.0, "by_their_mass_alone": 1.5, "by_their_bonds_alone": 0.4, "in_the_pure_crystal": 2.2}, "3 THz": {"by_the_defects": 440, "by_their_mass_alone": 12, "by_their_bonds_alone": 2.3, "in_the_pure_crystal": 6.0}, "4 THz": {"by_the_defects": 29, "by_their_mass_alone": 95, "by_their_bonds_alone": 12, "in_the_pure_crystal": 5.8}, "6 THz": {"by_the_defects": 50, "by_their_mass_alone": 230, "by_their_bonds_alone": 110, "in_the_pure_crystal": 23}, "8 THz": {"by_the_defects": 150, "by_their_mass_alone": 71, "by_their_bonds_alone": 150, "in_the_pure_crystal": 35}, "12 THz": {"by_the_defects": 160, "by_their_mass_alone": 82, "by_their_bonds_alone": 130, "in_the_pure_crystal": 100}}}, "lowest_resonance": {"frequency_THz": 2.7}, "the_guest's_neighbours": [{"to": "4 Si", "distance_Å": 2.35, "stretching_constant_eV_per_Å2": 11.9}], "C's_neighbours_in_the_pure_crystal": [{"to": "3 Si", "distance_Å": 1.88, "stretching_constant_eV_per_Å2": 10.4}, {"to": "1 Si", "distance_Å": 1.9, "stretching_constant_eV_per_Å2": 9.7}], "principal_stiffnesses_against_moving_that_atom_alone_eV_per_Å2": {"In": [15.7, 15.8, 15.8], "C in the pure crystal": [23.9, 24.5, 24.5]}}}, "agreement": "At 300 K, 1e20 of these defects per cm³ lower the mean conductivity by 67% in r²SCAN, 69% in HSE06 and 68% in PBEsol. So the methods agree closely on the added resistivity, whose largest value is 1.04 times the smallest. Beside that of the C that it replaces, the guest's mean stiffness is 31% lower in r²SCAN, 34% lower in HSE06 and 35% lower in PBEsol. In every method the change of mass alone scatters more than that of the bonds. The lowest resonance is at 3.0 THz in r²SCAN, 2.9 THz in HSE06 and 2.7 THz in PBEsol.", "structure": {"host": {"cell_in_Å": {"r²SCAN": {"a": 3.076, "c": 10.071}, "HSE06": {"a": 3.069, "c": 10.048}, "PBEsol": {"a": 3.079, "c": 10.08}}, "sites_in_r²SCAN": [["Si", "2a", 0.0, 0.0, 0.0], ["Si", "2b", 0.3333, 0.6667, 0.25], ["C", "2a", 0.0, 0.0, 0.1874], ["C", "2b", 0.3333, 0.6667, 0.4381]], "starting_structure": "a calculated one from the Alexandria database"}, "the_guest's_place_in_r²SCAN_as_fractions_of_the_cell": [0.332, 0.666, 0.435], "nearby_atoms_in_r²SCAN_in_Å_from_the_guest_with_x_along_a_and_y_in_the_plane_of_a_and_b": [["In", 0.0, 0.0, 0.0], ["Si", 1.9, 1.1, 0.82], ["Si", 0.0, -2.2, 0.83], ["Si", 0.0, 0.0, -2.35], ["Si", -1.9, 1.1, 0.82], ["C", 1.58, -2.72, 0.03], ["C", -3.14, 0.0, 0.03], ["C", -1.57, -2.72, 0.03], ["C", -1.57, 2.73, 0.03], ["C", 3.15, 0.0, 0.03], ["C", 1.58, 2.73, 0.03], ["C", 0.0, -1.83, -2.57], ["C", -1.58, 0.92, -2.57], ["C", 1.59, 0.92, -2.57], ["C", 0.0, -1.81, 2.63], ["C", -1.57, 0.91, 2.63], ["C", 1.58, 0.91, 2.63]]}, "notes": {"on all the methods": ["These values are for this defect alone, spread at random, with no clusters or precipitates. The higher concentrations may be far more than the crystal can dissolve.", "A charged defect comes with free carriers or with other defects that balance its charge, and their own scattering is left out, as is any heat that carriers conduct. For a shallow dopant, the free carriers can scatter more than the dopant does.", "The charge's pull on the ions is included only within the supercell. In 16 tests in r²SCAN, carrying it on to 11 Å by Coulomb's law typically raised the added resistivity by about 10% (from −4 to +21%), so it's probably a little low here, unless other charges screen that pull. The rates at the lowest frequencies typically rose by half, and at most nearly threefold, while some others fell. In 56 more tests it moved the lowest resonance by over 10% in about a tenth, and at most by a factor of two.", "Scattering by the defect's spin, or by its hopping between equivalent distortions, is left out.", "In r²SCAN the defect has less symmetry in the small supercell than in the large one. So where HSE06 and PBEsol split neighbours or stiffnesses that are alike in r²SCAN, that's probably their small supercell's doing.", "Spin–orbit coupling is left out.", "In r²SCAN, the added resistivity at 1e20 per cm³ changes by 4.4% without the finest mesh of wavevectors, by relaxation times.", "In the small supercell, one k-point leaves a force of up to 0.24 eV/Å in r²SCAN on the structure that was relaxed with several. So the defect feels its periodic images strongly there, and the other methods' differences from r²SCAN are less sure.", "The pure crystal's own force constants and scattering rates were calculated once beforehand, in 392 core-hours, which the runs below leave out.", "VASP prints its BRMIX warning once in a charged cell's first, rough run, since that starts from neutral atoms' density. That one is harmless."]}, "run_times": ["r²SCAN relaxation in VASP, 3 runs (72 to 256 atoms): 660 to 2,049 s each on 32 vCPUs (AMD EPYC, Intel Xeon).", "r²SCAN relaxation in VASP (72 atoms): 108 s on 16 vCPUs (AMD EPYC).", "r²SCAN force constants in VASP, 3 runs (72 atoms): 384 to 1,545 s each on 16 vCPUs (AMD EPYC).", "the change in the force constants, and the supercell's stability, 4 runs: 1 to 3 s each on 4 vCPUs (AMD EPYC, Intel Xeon).", "r²SCAN force constants in VASP, 6 runs (256 atoms): 3,222 to 7,086 s each on 32 vCPUs (AMD EPYC, Intel Xeon).", "the T-matrix, and the Boltzmann equation in phono3py, 3 runs: 254 to 359 s each on 16 vCPUs (AMD EPYC, Intel Xeon).", "the scattering's phase shifts, for any resonances, 3 runs: 69 to 79 s each on 16 vCPUs (Intel Xeon).", "HSE06 relaxation in VASP (72 atoms): 819 s on 16 vCPUs (Intel Xeon).", "HSE06 single point, with the orbitals' phases, in VASP (72 atoms): 488 s on 16 vCPUs (AMD EPYC).", "HSE06 force constants in VASP, 6 runs (72 atoms): 1,213 to 2,477 s each on 16 vCPUs (AMD EPYC, Intel Xeon).", "PBEsol relaxation in VASP (72 atoms): 206 s on 16 vCPUs (AMD EPYC).", "PBEsol force constants in VASP (72 atoms): 1,887 s on 16 vCPUs (AMD EPYC)."]}